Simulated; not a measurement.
{"formula": "Mg2ZrIn5", "space_group": "I4/mmm", "property": "plasma frequency and Fermi velocity", "method": {"name": "r²SCAN", "program": "The DFT code and BoltzTraP2 26.3.1", "known_error": "In our tests on 28 metals, its plasma frequencies missed the measured ones by 13% in the median and were mostly too high, most of all in the magnets Fe and FeSn, at 1.7 and 2.6 times the measured."}, "notes": ["BoltzTraP2 interpolated the bands from 726 irreducible k-points. The sums over the Fermi surface are at 300 K, without spin–orbit coupling. The plasma frequency is Drude's, unscreened. All electrons are taken to have one mean free path λ, which isn't calculated. Correlations that make electrons heavier are left out."], "structure": {"cell": {"a": 7.634, "c": 6.334}, "sites": [["Mg", "4c", 0, 0.5, 0], ["Zr", "2a", 0, 0, 0], ["In", "2b", 0, 0, 0.5], ["In", "8f", 0.25, 0.25, 0.25]], "relaxed_in": "r²SCAN", "starting_structure": "a calculated one from the Alexandria database"}, "values": {"plasma_frequency_eV": 6.2, "rms_fermi_velocity_1e5_m_per_s": 8.59, "resistivity_times_mean_free_path_1e-16_ohm_m2": 11.6, "lowest_plasma_frequency_eV": 5.81, "highest_plasma_frequency_eV": 6.38, "resistivity_times_mean_free_path_along_best_axis_1e-16_ohm_m2": 11.0, "resistivity_times_mean_free_path_along_worst_axis_1e-16_ohm_m2": 13.1}, "ground_state": {"method": "r²SCAN", "program": "dft", "energy_above_hull_meV_per_atom": 95, "magnetic_order": "none"}, "notes_on_the_results": {"notes": ["The plasma frequency is 6.38 eV in the ab plane and 5.81 along c, with a root mean square of 6.20. On their own k-mesh, these sums have 0.46 states per eV and atom at the Fermi level.", "The resistivity times λ is 11.0 × 10⁻¹⁶ Ω m² in the ab plane and 13.1 along c, with a harmonic mean of 11.6."]}, "run_times": {"this_property": ["r²SCAN single point with band energies, 2 runs (8 atoms, 256 k-points): 11 s (bands at 46 k-points) and 14 s (bands at 126 k-points) on 4 vCPUs (AMD EPYC).", "r²SCAN single point with band energies, 5 runs (8 atoms, 256 k-points): from 7 s (bands at 261 k-points) to 30 s (bands at 320 k-points) on 16 vCPUs, summing to 79 s.", "BoltzTraP2, band interpolation and Boltzmann transport, 4 runs (8 atoms): from 10 s (5 bands, 46 irreducible k-points) to 16 s (6 bands, 261 irreducible k-points) on 4 vCPUs (Intel Xeon), summing to 53 s.", "Together these used 26 vCPU-minutes."]}}